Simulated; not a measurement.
{"formula": "CdZnO2", "space_group": "Pmn2_1", "property": "effective masses", "method": {"name": "r²SCAN without spin–orbit coupling or phonons, as the bare bands' conductivity masses, averaged over each edge's carriers at 300 K", "program": "The DFT code and BoltzTraP2 26.3.1"}, "notes": ["A carrier's mass is the harmonic mean over directions.", "The distance to the next band is the least at one k-point, among the states within 0.1 eV of the edge.", "A density-of-states mass gives the effective density of states at 300 K, and can lie under the conductivity mass where a band isn't parabolic.", "The remaining notes are on the crystal's structure and ground state.", "The gap of an oxide of Zn, Cd, In or tetravalent Sn in r²SCAN is often half the real one."], "caution": "Some of these results are doubtful; see the notes after them.", "values": {"electron_mass_mₑ": 0.11, "electron_masses_by_direction_mₑ": {"along b": 0.11, "along c": 0.11, "along a": 0.12}, "electron_density_of_states_mass_mₑ": 0.099, "effective_density_of_conduction_states_at_300_K_per_cm3": 7.8e+17, "conduction_bottom_at": "Γ", "distance_to_the_next_conduction_band_eV": 4.14, "hole_mass_mₑ": 1.7, "hole_masses_by_direction_mₑ": {"along b": 1.3, "along c": 1.7, "along a": 2.2}, "hole_density_of_states_mass_mₑ": 2.6, "effective_density_of_valence_states_at_300_K_per_cm3": 1e+20, "valence_top_at": "Γ", "distance_to_the_next_valence_band_eV": 0.0}, "structure": {"cell": {"a": 3.366, "b": 6.925, "c": 4.734}, "sites": [["Cd", "2a", 0, 0.1399, 0], ["Zn", "2a", 0, 0.6143, 0.0076], ["O", "2a", 0, 0.3991, 0.7321], ["O", "2a", 0, 0.8571, 0.7968]], "relaxed_in": "r²SCAN", "starting_structure": "a calculated one from the Alexandria database"}, "ground_state": {"method": "r²SCAN", "program": "dft", "energy_above_hull_meV_per_atom": 66, "magnetic_order": "none"}, "notes_on_the_results": {"notes": ["The gap of these bands, 0.38 eV, is well under HSE06's with spin–orbit coupling, 1.45, so a light band's mass is probably too light.", "The remaining notes are on the crystal's structure and ground state.", "Another structure of this formula, one from Alexandria in space group Pna2_1, lies 25 meV per atom below the crystal."], "on_the_method": {"known_error": "These bands' gap is far from HSE06's, which our tests don't cover, and a light band's mass can then be off by a factor of two or more."}}, "run_times": {"this_property": ["r²SCAN single point with band energies (8 atoms, 210 k-points, bands at 96 k-points): 16 s on 4 vCPUs (AMD EPYC).", "r²SCAN single point with band energies, 4 runs (8 atoms, 210 k-points): from 7 s to 10 s (both of those: bands at 320 k-points) on 16 vCPUs (AMD EPYC), summing to 33 s.", "BoltzTraP2, band interpolation and Boltzmann transport (8 atoms, 5 bands, 577 irreducible k-points): 9 s on 4 vCPUs (AMD EPYC).", "Together these used 10 vCPU-minutes."]}}